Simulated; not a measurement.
{"formula": "IrPSe", "space_group": "Pmn2_1", "property": "refractive index and optical absorption", "method": {"name": "r²SCAN by independent particles, moved to HSE06's gap, without excitons, local fields, phonons or spin–orbit coupling", "program": "our DFT code", "known_error": "In our tests on 54 crystals with direct gaps over 1.2 eV, it missed the refractive index measured below the gap by 3% on average, while Abbe numbers were about a quarter too high, and absorption near the edge was often only half the measured."}, "notes": ["If p, d or f levels of Ir form a band edge, spin–orbit coupling mixes them, which can shrink the spread between polarisations.", "The onsets share the error of HSE06's gap. In our tests on nine compounds of Pd, Pt or Ir without moments, none an oxide, fluoride or chloride, HSE06 missed the measured gap by 0.3 eV on average, either way.", "Coordinates of k are in the reciprocal axes of the conventional cell."], "caution": "Some of these results are doubtful; see the notes after them.", "values": {"refractive_index_at_long_wavelengths": 3.63, "electronic_permittivity": 13.2, "refractive_index_at_589_nm": 4.21, "refractive_index_at_589_nm_by_polarisation": {"along a": 4.07, "along b": 4.45, "along c": 4.1}, "birefringence_at_long_wavelengths": 0.151, "birefringence_at_589_nm": 0.376, "abbe_number": null, "onset_of_direct_absorption_at_1_per_μm_eV": 2.22, "onset_above_band_gap_eV": 0.66, "onset_of_direct_absorption_at_10_per_μm_eV": 2.54, "direct_absorption_at_589_nm_per_μm": 0, "efficiency_of_an_ideal_solar_cell_0.5_μm_thick_by_direct_absorption_percent": 11.7}, "structure": {"cell": {"a": 3.687, "b": 4.769, "c": 5.824}, "sites": [["Ir", "2a", 0, 0.2242, 0], ["P", "2a", 0, 0.0421, 0.3725], ["Se", "2a", 0, 0.4426, 0.6112]], "relaxed_in": "r²SCAN", "starting_structure": "a calculated one from the Alexandria database"}, "ground_state": {"method": "r²SCAN", "program": "our DFT code", "energy_above_hull_meV_per_atom": 48, "magnetic_order": "none"}, "repeats": [{"of": "an absorption spectrum", "report": ["Where the record gives no value, any figure that this repeat has for it isn't a value either.", "Optical spectrum by independent particles, in VASP with r²SCAN, on the structure that r²SCAN relaxed in our DFT code, without excitons, local fields, phonons or spin–orbit coupling. It takes from our DFT code what the highest bands add to ε₁. VASP's own direct gap at our DFT code's k-point is 1.67 eV, against 1.67 in our DFT code. VASP's spectrum is moved to the first run's gaps in HSE06, which weren't repeated here. VASP's usual k-meshes left some of the spectrum's values unsettled, so they are all from a denser run.", "It gives: Kane energy of the transition across the least direct gap, 1.25 eV; photon energy at which absorption reaches 1 per μm, 2.26 eV; height of the onset of absorption above the band gap, 0.70 eV; absorption coefficient at 589 nm, 0.00 per μm; spread of the onset of absorption between polarisations, 0.15 eV; refractive index at 589 nm, 4.18; electronic permittivity by independent particles, 13.15; long-wave birefringence by independent particles, 0.148; limiting solar efficiency of a film 500 nm thick, 11.0%.", "What follows moves so much on a coarser k-mesh that VASP's result doesn't count as converged, and so it is set aside: birefringence at 589 nm, 0.347 (0.332 on the coarser)."]}], "notes_on_the_results": {"notes": ["Every transition is moved up by 0.51 eV, which makes the least direct gap 2.18 eV, as in HSE06. The band gap in HSE06 is 1.56 eV, and without phonons nothing is absorbed between the two.", "The transition across r²SCAN's least direct gap, at a point near k = (0.12, 0.5, 0), is allowed: its Kane energy 2|p|²/m is 1.24 eV, as a mean over polarisations (0.71 along a, 0.00 along b and 3.0 along c). Another strong transition lies only 0.11 eV higher, and isn't counted.", "Some polarisation reaches 1 per μm at 2.19 eV, and at 2.39 eV all of them do, a spread of 0.20 eV. By axis, it is first reached at 2.39 eV along a, 2.22 eV along b and 2.19 eV along c.", "Up to 9 eV, the mean ε₂, smoothed by 0.1 eV, has a peak of 20 at 4.8 eV.", "The mean index rises by 0.6874 from 656 to 486 nm, for an Abbe number of 4.7, which doesn't count, since the crystal absorbs at or near those wavelengths.", "Sunlight (AM1.5G) offers 27.0 mA/cm² above the band gap of 1.56 eV, of which a film 500 nm thick on a mirror, with no reflection at its front, absorbs 10.3 by direct transitions. With only the radiative loss of a perfect absorber with that gap, a film's efficiency would be 11.7%. With so indirect a gap a real film also absorbs with a phonon's help, as silicon does, and could be far more efficient.", "Spin–orbit coupling, which is left out, narrows the least direct gap by 0.15 eV, and may move the onsets by as much. The absorption at 589 nm could then be much stronger.", "The remaining notes are on the crystal's structure and ground state.", "The crystal lies 48 meV per atom above another structure of this formula, one from our own calculations in space group Pca2_1.", "At its size, the gap in r²SCAN is typically 20 to 40% too narrow, by our tests, and can be under half the real one."]}, "run_times": {"this_property": ["Our DFT code, HSE06 single point with band energies (6 atoms, 180 k-points, bands at 6 k-points): 23 s on 16 vCPUs (AMD EPYC).", "Our DFT code, r²SCAN single point with independent-particle optics (6 atoms, 160 k-points, 80-point k-mesh for the optics, 70 bands, k·p interpolation between the k-points): 57 s on 4 vCPUs (Intel Xeon).", "Our DFT code, r²SCAN single point with independent-particle optics (6 atoms, 160 k-points, 1 k-point for the optics, 20 empty bands): 23 s on 4 vCPUs (Intel Xeon).", "Together these used 11 vCPU-minutes."]}}